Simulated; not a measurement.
{"formula": "B4O5F2", "space_group": "C2/m", "property": "electric field gradients and quadrupole couplings", "method": {"name": "r²SCAN+rVV10", "program": "dft", "known_error": "In our tests on 74 crystals, 83 quadrupole couplings of various elements lay typically 10% from the measured ones, and within 25% four times in five, though small ones can be far off."}, "notes": ["The gradients are for atoms at rest. Vzz is the tensor's principal value of largest size. A coupling is the size of eQVzz/h, for the isotope's tabulated quadrupole moment Q (Stone, IAEA, INDC(NDS)-0833, 2021). A site's number counts its element's sites in the structure's order.", "The remaining notes are on the crystal's structure and ground state.", "The gap in r²SCAN+rVV10 is typically 20 to 30% too narrow, by our tests."], "caution": "Some of these results are doubtful; see the notes after them.", "values": {"sites": {"B1": {"Vzz_1e21_V_per_m2": 2.57, "asymmetry": 0.27, "Vzz_axis": "at 87° to its shortest bond (to O)", "isotope": "11B", "quadrupole_coupling_size_MHz": 2.52, "highest_NQR_line_MHz": 1.28}, "B2": {"Vzz_1e21_V_per_m2": 2.6, "asymmetry": 0.51, "Vzz_axis": "at 86° to its shortest bond (to F)", "isotope": "11B", "quadrupole_coupling_size_MHz": 2.55, "highest_NQR_line_MHz": 1.33}, "O1": {"Vzz_1e21_V_per_m2": 12.3, "asymmetry": 0.97, "isotope": "17O", "quadrupole_coupling_size_MHz": 7.64, "highest_NQR_line_MHz": 2.03}, "O2": {"Vzz_1e21_V_per_m2": 9.26, "asymmetry": 0.2, "isotope": "17O", "quadrupole_coupling_size_MHz": 5.73, "highest_NQR_line_MHz": 1.71}, "F": {"Vzz_1e21_V_per_m2": 13.4, "asymmetry": 0.7}}}, "structure": {"cell": {"a": 10.336, "b": 4.72, "c": 6.924, "beta": 133.95}, "sites": [["B", "4i", 0.0323, 0, 0.8412], ["B", "4i", 0.4807, 0, 0.7446], ["O", "2a", 0, 0, 0], ["O", "8j", 0.0526, 0.2495, 0.7635], ["F", "4i", 0.3299, 0, 0.6958]], "relaxed_in": "r²SCAN+rVV10", "starting_structure": "a calculated one from the Alexandria database"}, "ground_state": {"method": "r²SCAN+rVV10", "program": "dft", "energy_above_hull_meV_per_atom": 74, "magnetic_order": "none"}, "notes_on_the_results": {"notes": ["By Löwdin's projections, B1's p orbital along the axis of Vzz holds 0.46 electrons, and the two across it 0.61 each on average; B2's p orbital along the axis of Vzz holds 0.46 electrons, and the two across it 0.58 each on average. These counts move charge from anions to cations, so they compare only between sites with like neighbours, and to about 0.03 electron. In our tests an imbalance of under 0.2 electron followed the gradient poorly.", "Where the asymmetry is near 1, Vzz's sign and axis say little."]}, "run_times": {"this_property": ["r²SCAN+rVV10 single point with electric field gradients (11 atoms, 320 k-points): 5 s on 16 vCPUs (AMD EPYC).", "r²SCAN+rVV10 single point (11 atoms, 320 k-points): 6 s on 16 vCPUs (AMD EPYC).", "Together these used 2.9 vCPU-minutes."]}}